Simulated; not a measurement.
{"formula": "CaMg(PO4)F", "space_group": "C2/c", "property": "effective masses", "method": {"name": "r²SCAN without spin–orbit coupling or phonons, as the bare bands' conductivity masses, averaged over each edge's carriers at 300 K", "program": "The DFT code and BoltzTraP2 26.3.1", "known_error": "We have no test on bands as narrow as its holes', whose masses depend strongly on the functional, and whose real carriers often hop as small polarons, while in our tests the electrons' masses of 12 semiconductors were 8% off HSE06's."}, "notes": ["A carrier's mass is the harmonic mean over directions.", "The distance to the next band is the least at one k-point, among the states within 0.1 eV of the edge.", "The remaining notes are on the crystal's structure and ground state.", "The gap in r²SCAN is typically 20 to 30% too narrow, by our tests."], "values": {"electron_mass_mₑ": 0.52, "electron_masses_by_direction_mₑ": {"along c": 0.45, "normal to the bc plane": 0.55, "along b": 0.58}, "electron_density_of_states_mass_mₑ": 0.51, "effective_density_of_conduction_states_at_300_K_per_cm3": 9.2e+18, "conduction_bottom_at": "Γ", "distance_to_the_next_conduction_band_eV": 0.92, "hole_mass_mₑ": 7.0, "hole_masses_by_direction_mₑ": {"at 11° from [101]": 3.9, "along b": 10, "at 7° from [10−1]": 14}, "hole_density_of_states_mass_mₑ": 13, "effective_density_of_valence_states_at_300_K_per_cm3": 1.1e+21, "valence_top_at": "Γ", "distance_to_the_next_valence_band_eV": 0.0}, "structure": {"cell": {"a": 6.517, "b": 8.733, "c": 6.918, "beta": 112.48}, "sites": [["Ca", "4e", 0, 0.337, 0.25], ["Mg", "4a", 0, 0, 0], ["P", "4e", 0, 0.679, 0.25], ["O", "8f", 0.1083, 0.2197, 0.6312], ["O", "8f", 0.1707, 0.4279, 0.9097], ["F", "4e", 0, 0.0838, 0.25]], "relaxed_in": "r²SCAN", "starting_structure": "a calculated one from the Materials Project"}, "ground_state": {"method": "r²SCAN", "program": "dft", "energy_above_hull_meV_per_atom": 0, "magnetic_order": "none"}, "run_times": {"this_property": ["r²SCAN single point with band energies, 5 runs (16 atoms, 48 k-points): from 8 s (bands at 88 k-points) to 17 s (bands at 320 k-points) on 16 vCPUs (AMD EPYC), summing to 63 s.", "r²SCAN single point with band energies (16 atoms, 48 k-points, bands at 1 k-point): 7 s on 4 vCPUs (AMD EPYC).", "BoltzTraP2, band interpolation and Boltzmann transport (16 atoms, 6 bands, 611 irreducible k-points): 7 s on 4 vCPUs (AMD EPYC).", "Together these used 18 vCPU-minutes."]}}